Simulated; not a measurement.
{"fragment": "cyclo[CH2CHCHCHCHCH]", "formula": "C6H7", "face": "CsCl-type RuSi(110)", "about": "Part of a network of reactions for the thermal atomic layer deposition of RuSi on itself. The slab was cut from the crystal at rev-vdW-DF2's lattice (a = 2.931 Å), and is 6.3 Å thick, with its lowest 50% of atoms held and Ru and Si outermost. In rev-vdW-DF2 it had the lowest surface energy of 8 endings of 5 low-index faces that aren't polar, each in its smallest cell, at chemical potentials midway between those of the film's equilibria with its two neighbouring solids. In rev-vdW-DF2's tests of this slab with Cl, CO and an adatom, a finer k-mesh than the energies' moved an energy of adsorption by up to 0.03 eV (1.5%), a wider cell (where the site was the same) by 0.02 eV (1.1%), and more held layers by 0.04 eV (2.2%), where the percentages are of those energies' mean size. The film is taken to be this form of the crystal, though it may grow in another, or be amorphous.", "method": "Plane-wave PAW DFT. rev-vdW-DF2 made the structures and vibrations, from starts that learned potentials proposed, and r²SCAN+rVV10, optB88-vdW and RPBE are single points on those structures. optB88-vdW is close kin to rev-vdW-DF2, so their agreement shows little, and RPBE has no dispersion, so it binds large fragments too weakly. A star marks what is adsorbed. Each fragment is alone in its cell on a clean face, where a film that grows is crowded and rough. Energies are electronic, with no zero-point energy unless they say so. The slab is Ru32Si32, with its lowest 32 atoms held, in a cell of 0.97 nm² by 22.5 Å, with a dipole correction. Its k-mesh is 2×2 shifted for structures and 3×3 for energies, which are extrapolated from a Gaussian smearing of 0.2 eV. Each energy had a search for lower electronic states. rev-vdW-DF2's also tested for a magnet, and the other methods have spin only where it found one. Free molecules and solids were relaxed in rev-vdW-DF2 too, in cells and meshes of their own, and each method has one cutoff for them and the slab. Atoms count as bonded within 1.22 times the sum of their covalent radii plus 0.1 Å, and hollows of different stacking aren't told apart. Wavenumbers are with the slab held still, so by the reduced mass the stretch of a bond to one of its atoms is too low, by up to about half where that atom is much the lighter.", "search": "The learned potential PET-MAD relaxed 112 starts, which were made by docking it at random sites. It then tried 96 changes to the lowest. Another learned potential relaxed 144 more starts. DFT relaxed 5 of the proposed structures.", "known_errors": ["Against 9 binding energies of H, O and small molecules on Ru, Rh and Ir, derived from measurements, the mean absolute error was 0.33 eV (29% of the mean size) in rev-vdW-DF2, 0.49 (43%) in r²SCAN+rVV10, 0.33 (29%) in optB88-vdW and 0.29 (25%) in RPBE. In rev-vdW-DF2, all of them were too strong. RPBE's error is mostly that of NH₃ and two alkanes, which it binds too weakly or not at all. In rev-vdW-DF2, 7 differences between them of over 0.2 eV (0.61 on average) were 25% off, and 100% had the right sign. So rev-vdW-DF2 missed our pass mark (0.2 eV and 25%, with differences under 50% off and 85% right in sign). Trends between faces are barely tested. No measured case had a halogen, a precursor or a large ligand, or was on Mo or a compound.", "A random 75 early fragments were searched again, about three times as hard and from another seed. In rev-vdW-DF2 that found a state over 0.1 eV lower (3% of a mean formation energy) in 6 of them, by at most 0.8 eV. The larger ones among them had had about 50 to 65 starts on PET-MAD, where later ones have 112."], "first_starts_that_became_something_else_on_PET-MAD": {"[CH]1[CH][CH]2[CH][CH]2[CH2]1*": 2, "cyclo[CCH2CHCHCHCH]* + H*": 1, "cyclo[CH(CH)CH2CHCHCH]*": 1}, "formation_energy_eV": {"reaction": "6 CH4(g) → cyclo[CH2CHCHCHCHCH]* + 8.5 H2(g)", "rev-vdW-DF2": 5.4, "r²SCAN+rVV10": 6.18, "optB88-vdW": 5.48, "RPBE": 7.63, "range": "2.23 eV, 36% of their mean size (0.78 eV without RPBE)", "signs": "agree"}, "in_rev-vdW-DF2": {"bonded": "C to 1 Ru (×4); C to 1 Si", "bonds_to_the_slab_Å": {"C1–Ru(s)": [2.31], "C3–Ru(s)": [2.29], "C5–Ru(s)": [2.29], "C10–Si(s)": [1.97], "C12–Ru(s)": [2.37]}, "own_bonds_Å": {"C1–C3": 1.48, "C3–C5": 1.41, "C5–C7": 1.51, "C7–C10": 1.52, "C1–C12": 1.41, "C10–C12": 1.5}, "bader_charge_e": -0.71, "bader_charges_e": {"C1": -0.11, "C3": -0.12, "C5": -0.1, "C7": 0.05, "C10": -0.51, "C12": -0.11}, "work_function_eV": {"clean": 5.14, "with_it": 4.24}, "d_band_centre_of_the_bonded_atoms_when_clean_eV": -1.33, "largest_move_of_a_slab_atom_Å": 0.24, "poses_and_their_eV_above_it_on_the_structures_mesh": [["C to 1 Ru (×4); C to 1 Si", 0.0], ["C to 1 Si; C to 1 Ru (×4)", 0.23], ["C to 1 Ru (×3)", 0.35], ["C to 1 Ru (×2)", 0.35], ["C to 1 Ru (×5)", 0.4]], "structure_Å": "C1 0.00 0.00 2.17; H2 -0.34 0.97 2.54; C3 -1.00 -1.08 2.11; H4 -2.04 -0.80 2.31; C5 -0.60 -2.43 2.29; H6 -1.37 -3.14 2.59; C7 0.79 -2.69 2.81; H8 0.77 -2.52 3.91; H9 1.10 -3.73 2.65; C10 1.80 -1.75 2.15; H11 2.81 -1.89 2.54; C12 1.37 -0.31 2.19; H13 2.07 0.44 2.55; Ru(s) 0.72 0.37 0.01; Ru(s) -0.87 -2.06 0.04; Si(s) 1.72 -2.12 0.22"}, "run_times": ["a search for a fragment's poses with the learned potential PET-MAD (77 atoms): 376 s on 16 vCPUs (AMD EPYC).", "relaxations with a learned potential, and not DFT (77 atoms): 15 s on one shared H100.", "rev-vdW-DF2 relaxation of a slab, 6 runs (64 to 77 atoms): 22 to 157 s each on 16 vCPUs (AMD EPYC).", "rev-vdW-DF2 single point on a slab, with a search for lower electronic states, 3 runs (64 to 77 atoms): 13 to 140 s each on 16 vCPUs (AMD EPYC).", "r²SCAN+rVV10 single point on a slab, with a search for lower electronic states, 2 runs (64 to 77 atoms): 57 to 122 s each on 16 vCPUs (AMD EPYC).", "optB88-vdW single point on a slab, with a search for lower electronic states, 2 runs (64 to 77 atoms): 25 to 43 s each on 16 vCPUs (AMD EPYC).", "RPBE single point on a slab, with a search for lower electronic states, 2 runs (64 to 77 atoms): 15 to 20 s each on 16 vCPUs (AMD EPYC).", "rev-vdW-DF2 force constants of an adsorbate by finite differences in the DFT code, 3 runs (77 atoms): 185 to 332 s each on 16 vCPUs (AMD EPYC)."]}